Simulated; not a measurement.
{"what": "The passage of one Ag atom through graphene with a single C vacancy whose 3 rim atoms are replaced by N.", "series": ["Metals through graphene with a single C vacancy whose 3 rim atoms are replaced by N (the metal changes)", "Ag through openings in graphene (the opening changes)"], "method": "Plane-wave PAW DFT in our DFT code, with a smooth cutoff about 510 eV, Gaussian smearing of 0.05 eV, a dipole correction and a search for lower electronic states at each minimum and top. Structures, and every value that names no other method, are from r²SCAN+rVV10 on a shifted 2×2 k-mesh, at its own lattice constant. The values of HSE06+rVV10, rev-vdW-DF2, RPBE are single points at those structures, and not their own minima or saddles. HSE06's rVV10 has our DFT code's own fitted damping. RPBE has no dispersion. Each value under energies includes the change that r²SCAN+rVV10 gave on a shifted 4×4 k-mesh. The periodic cell is neutral, with one guest, and the sheet free-standing, with no substrate, metal film or field. Energies are static, with no zero-point or thermal terms, and with collinear spin and no spin–orbit coupling.", "search": "The learned potential PET-MAD-S 1.6 proposed the structures: it dropped the atom on up to ten spots of each face (or of one, where they're alike) and put it at 16 random places in the sheet, all within 2.3 Å of the defect's middle, and relaxed 12 ways through, of which 1 had its minima relaxed in DFT. The minima and tops given here were then relaxed in r²SCAN+rVV10, with every atom free and the cell fixed, the tops by a climbing elastic band. The atom was also dropped into the widest channel in r²SCAN+rVV10 itself. The path is the lowest over all those hops, which may be joined through copies by symmetry. Hops that looked far lower than the highest weren't climbed. No path was tried on which the atom stays behind in place of one of the sheet's, so a lower route may exist.", "lab_check": "The barriers are unchecked, as we found no measured one for a metal's passage through a known opening. Against related measurements, mostly on supported sheets or bulk crystals, r²SCAN+rVV10 missed two of our marks. Taking a top under the free atom's energy plus 0.3 eV as passable, it gave 4 of 5 reported outcomes (3 of them inferred with DFT's help), but not the only one that was blocked, Au at bilayer silica. For K on graphene it gave a binding 46% (0.46 eV) stronger, and a height just over 7% lower, than those on graphite, against marks of 25% and 7%. It met our marks on 6 bond lengths in graphene's holes (1.2% off on average; 4 are EXAFS fits of N-doped carbon powders) and on adatoms' sites and magnetism (5 of 6 right, but not Co's site).", "known_errors": "The search can miss a lower path or minimum. A second one, with other random starts and twice the effort, moved 5 of 58 random cases' barriers by over 0.1 eV: one down by 0.4 eV (53%), and four up by 8 to 14%. Another learned potential led DFT to a barrier over 0.1 eV lower in 2 of 27 (by 4 to 5%), and to such a deeper minimum in 1 of 28 (by 7% of its binding). Cells about twice as large moved 10 barriers by 0.05 eV on average (1.5% of their mean, but 45% of the smallest), and their binding energies by up to 7%, though the cases that depend most on the k-mesh weren't among them. In 4 cases VASP, on the same structures, differed by up to 0.02 eV in the barrier (at most 8%) and up to 0.13 eV in the binding energy (29% of that one).", "definitions": "A minimum counts if the guest has pulled none of the sheet's atoms from its place and lies within 3.1 Å of the defect's axis, or else only where no other was found. A landing is the lowest such one that an atom dropped from that side relaxed into, which can lie within the sheet, or at which the proposed paths stopped at over 0.5 Å from the middle on that side, if the way from there has the same top. A barrier is the path's top over that landing, so it leaves out the energy to get away again afterwards. The binding energy is the free atom's and the empty sheet's, less that of the deepest minimum that counts, which needn't lie on the path. A height is over the sheet's middle plane, as that lies about the atom. The solid metal is fcc Ag.", "empty_sheet": {"cell": "N3C68", "unstrained_lattice_constant_A": 2.455, "faces_are_alike": true, "widest_straight_channel_radius_to_the_nuclei_A": 1.5, "buckling_A": 0.37, "cell_moment_muB": {"r²SCAN+rVV10": 1.0, "HSE06+rVV10": 1.0, "rev-vdW-DF2": 0.68, "RPBE": 0.87}, "work_function_of_the_upper_face_eV": 4.62, "about": "This is the lowest form that was found from starts near the plain cut. One whose atoms have hopped to other sites could be lower.", "largest_move_as_the_opening_relaxed_A": 0.21}, "free_atom_moment_muB": {"r²SCAN+rVV10": 1.0, "HSE06+rVV10": 1.0, "rev-vdW-DF2": 1.0, "RPBE": 1.0}, "energies": {"barrier_from_above_eV": {"r²SCAN+rVV10": 4.47, "HSE06+rVV10": 4.75, "rev-vdW-DF2": 4.27, "RPBE": 4.55}, "binding_energy_eV": {"r²SCAN+rVV10": 2.28, "HSE06+rVV10": 2.24, "rev-vdW-DF2": 1.96, "RPBE": 1.26}, "top_over_the_free_atom_eV": {"r²SCAN+rVV10": 2.19, "HSE06+rVV10": 2.52, "rev-vdW-DF2": 2.31, "RPBE": 3.29}, "deepest_minimum_over_the_solid_metal_eV": {"r²SCAN+rVV10": 0.89}, "top_over_the_solid_metal_eV": {"r²SCAN+rVV10": 5.36}, "deepest_minimum_over_an_adatom_on_the_perfect_sheet_eV": {"r²SCAN+rVV10": -2.0, "HSE06+rVV10": -2.06, "rev-vdW-DF2": -1.8, "RPBE": -1.5}, "top_over_an_adatom_on_the_perfect_sheet_eV": {"r²SCAN+rVV10": 2.47, "HSE06+rVV10": 2.69, "rev-vdW-DF2": 2.47, "RPBE": 3.04}}, "agreement": {"barrier_from_above": "The 4 functionals span 0.48 eV (11% of r²SCAN+rVV10's value), and agree on the sign.", "binding_energy": "The 4 functionals span 1.02 eV (45% of r²SCAN+rVV10's value), and agree on the sign.", "top_over_the_free_atom": "The 4 functionals span 1.10 eV (50% of r²SCAN+rVV10's value), and agree on the sign."}, "rates": {"about": "log₁₀ of the passages a second of an atom at the upper landing, by Arrhenius's law with an assumed, and not calculated, attempt frequency of 10¹³ per second. It leaves out getting away on the far side, and the atom's leaving by easier ways.", "at_100_C": {"r²SCAN+rVV10": -47.4, "HSE06+rVV10": -51.2, "rev-vdW-DF2": -44.7, "RPBE": -48.5, "spread_in_decades": 6.5}, "at_400_C": {"r²SCAN+rVV10": -20.5, "HSE06+rVV10": -22.6, "rev-vdW-DF2": -19.0, "RPBE": -21.1, "spread_in_decades": 3.6}}, "landing_from_above": {"height_A": 1.8, "nearest_neighbours_A": {"N": [2.28, 2.28, 2.28]}, "guest_hirshfeld_moment_muB": 0.0, "guest_bader_charge_e": 0.65, "largest_move_of_a_sheet_atom_A": 0.47, "cell_moment_muB": {"r²SCAN+rVV10": 0.0, "HSE06+rVV10": 0.0, "rev-vdW-DF2": 0.0, "RPBE": 0.0}, "work_function_of_the_upper_face_eV": 3.85}, "top_of_the_path": {"height_A": 0.02, "nearest_neighbours_A": {"N": [1.92, 1.92, 1.95], "C": [2.3, 2.3]}, "guest_hirshfeld_moment_muB": 0.0, "guest_bader_charge_e": 0.77, "largest_move_of_a_sheet_atom_A": 1.25, "cell_moment_muB": {"r²SCAN+rVV10": 0.0, "HSE06+rVV10": 0.0, "rev-vdW-DF2": 0.0, "RPBE": 0.0}, "work_function_of_the_upper_face_eV": 4.28, "energy_of_bending_the_sheet_alone_eV": 3.39}, "path": {"about": "From above to below, in r²SCAN+rVV10, without the finer mesh. Energies count from the landing from above, and the images' include the smearing's entropy.", "steps": [{"minimum_eV": 0.0, "height_A": 1.8, "nearest_neighbours_A": {"N": [2.28, 2.28, 2.28]}}, {"hop": "climbed", "top_eV": 4.48, "images_height_A": [1.8, 1.74, 1.28, 0.02, -0.97, -1.67, -1.75, -1.8], "images_eV": [0.0, 0.19, 1.6, 4.48, 2.54, 0.41, 0.1, 0.0], "images_cell_moment_muB": [0, 0, 0, 0, 0, 0, 0, 0]}, {"minimum_eV": 0.0, "height_A": -1.8, "nearest_neighbours_A": {"N": [2.28, 2.28, 2.28]}}], "crosses_this_far_from_the_axis_A": 0.3}, "structures": {"about": "Cartesian positions in Å, from r²SCAN+rVV10, of the guest and of 24 of the sheet's atoms about its way.", "cell": [[14.728, 0.0, 0.0], [-7.364, 12.755, 0.0], [0.0, 0.0, 14.0]], "empty": ["N 1.30 -0.75 -0.04", "C -1.17 2.14 -0.05", "N -0.01 1.50 -0.17", "C -1.22 3.56 -0.01", "C 1.27 -2.08 0.02", "C 2.47 -2.84 0.02", "C 2.44 -0.06 -0.05", "C 3.70 -0.72 -0.03", "C 1.16 2.13 -0.10", "C 2.41 1.39 -0.09", "C 0.00 4.27 -0.02", "C 1.22 3.56 -0.03", "C 3.70 -2.13 0.00", "C 3.64 2.10 -0.06", "C -3.69 -0.72 0.01", "C -3.69 -2.13 0.02", "C -2.47 -2.83 0.03", "C -2.44 -0.05 0.07", "N -1.30 -0.74 0.20", "C -3.65 2.10 0.01", "C -2.41 1.39 0.01", "C 0.00 -4.20 0.05", "C -1.26 -2.08 0.10", "C 0.00 -2.78 0.07"], "landing_from_above": ["Ag 0.01 -0.01 1.98", "N 1.32 -0.76 0.28", "C -1.18 2.15 0.17", "N 0.00 1.53 0.30", "C -1.23 3.56 0.04", "C 1.27 -2.10 0.14", "C 2.47 -2.84 0.00", "C 2.46 -0.05 0.14", "C 3.70 -0.72 0.00", "C 1.18 2.15 0.16", "C 2.42 1.39 0.14", "C 0.00 4.27 0.00", "C 1.23 3.56 0.03", "C 3.70 -2.13 -0.03", "C 3.65 2.11 0.04", "C -3.70 -0.72 0.02", "C -3.70 -2.13 -0.02", "C -2.47 -2.84 0.01", "C -2.46 -0.05 0.16", "N -1.32 -0.77 0.29", "C -3.65 2.11 0.06", "C -2.42 1.39 0.15", "C 0.00 -4.22 0.04", "C -1.27 -2.10 0.14", "C 0.00 -2.79 0.13"], "top_of_the_path": ["Ag 0.26 0.14 0.04", "N 1.52 -0.84 -1.01", "C -1.20 2.23 0.65", "N 0.04 1.76 1.06", "C -1.24 3.60 0.33", "C 1.33 -2.15 -0.61", "C 2.49 -2.87 -0.32", "C 2.51 -0.06 -0.36", "C 3.72 -0.74 -0.12", "C 1.21 2.21 0.37", "C 2.41 1.39 0.00", "C 0.00 4.29 0.19", "C 1.22 3.59 0.11", "C 3.72 -2.15 -0.19", "C 3.66 2.11 -0.01", "C -3.73 -0.72 0.17", "C -3.70 -2.14 0.00", "C -2.49 -2.87 -0.15", "C -2.49 -0.06 0.30", "N -1.43 -0.84 0.10", "C -3.65 2.11 0.36", "C -2.41 1.41 0.51", "C 0.00 -4.22 -0.33", "C -1.29 -2.13 -0.20", "C 0.01 -2.79 -0.45"]}, "run_times": ["relaxation with r²SCAN+rVV10 in our DFT code (2 atoms): 4 s on 8 vCPUs (AMD EPYC).", "starting structures, relaxed by the learned potential PET-MAD-S 1.6 (71 atoms): 63 s on 4 vCPUs (AMD EPYC).", "r²SCAN+rVV10 relaxations in our DFT code, with searches for lower electronic states, 7 runs (71 to 72 atoms): 146 to 441 s each on 16 vCPUs (AMD EPYC, Intel Xeon).", "a search for resting places and paths, by the learned potential PET-MAD-S 1.6 (72 atoms): 603 s on 8 vCPUs (AMD EPYC).", "r²SCAN+rVV10 climbing elastic band in our DFT code, with a search for lower electronic states at its top (72 atoms): 474 s on 16 vCPUs (Intel Xeon).", "single points in our DFT code, with searches for lower electronic states, by r²SCAN+rVV10, rev-vdW-DF2, RPBE, 4 runs (1 to 72 atoms): 39 to 525 s each on 16 vCPUs (AMD EPYC).", "HSE06+rVV10 single point in our DFT code, started from r²SCAN+rVV10's, with searches for lower electronic states, 4 runs (1 to 72 atoms): 16 to 43 s each on one H200.", "single points in our DFT code, with searches for lower electronic states, by r²SCAN+rVV10 (71 atoms): 144 s on 16 vCPUs (AMD EPYC).", "r²SCAN+rVV10 relaxation of the solid metal in our DFT code (1 atoms): 7 s on 8 vCPUs (AMD EPYC)."]}